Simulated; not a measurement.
{"material": "amorphous SiO₂/largely crystalline HfO₂ with an oxide layer of 75% Mo and 25% Sc", "family": "dipole layers between amorphous silica and largely crystalline hafnia", "design": {"dopant": "Sc", "codopant": "Mo", "share": 75}, "added_cations_1e14_per_cm2": {"Mo": 5.44, "Sc": 1.81}, "method": "Learned potentials made this structure. NEP89 quenched the two films, and PET-MAD relaxed them, and then, with every mass set to 25 u, melted the middle of the stack at 5000 K, held it at 3200 K for 4.5 ps, cooled it to 1400 K in 9 ps and then to 100 K, and relaxed it. r²SCAN at 500 eV (PAW, Γ point, dipole correction) then relaxed it for up to 12 steps, towards 0.12 eV/Å. Atoms tagged 0 stayed where the potentials put them, and those tagged 2 moved as one body. The undoped stacks' and crystalline oxides' values were calculated beforehand in the DFT code, with the same PAW files. A threshold shift is the vacuum step of a blank, which is the same stack with a layer of HfO₂, less this stack's.", "check_against_measurements": "This method missed its check: for six elements, differences between mean shifts were 0.32 V off, where 0.25 was allowed and predicting no change gives 0.44. That supports a large change's direction, and not its size. The other quantities are unchecked. No measured shift was compared for Mo. Measured with Sc alone, in other stacks: −0.05 V for a whole film of its oxide, with fixed charge taken out (Adachi et al., ECS Transactions 11(4), 157, 2007).", "limits": "There is no silicon channel, gate metal or fixed charge, and the layer was put at the interface by hand. The potentials have no explicit long-range electrostatics. PET-MAD's energies favour large dipoles more than r²SCAN's do, so it probably exaggerates differences between layers. The slab's free faces can set its gap. The melt's height is fixed by an assumed volume for each oxide, which the added thickness mostly repeats.", "note": "This is one small glass. Its step scatters from glass to glass by 0.6 to 1.2 V, depending on the layer, so only the mean of many is a prediction. A state's shares are as the DFT code divides it among the atoms, and another division would give other shares.", "zero_of_the_shifts": "The blank only adds HfO₂ to HfO₂, which should shift nothing, yet its vacuum step lies 0.26 ± 0.05 V from that of the stack with no layer, for an unknown cause. So the zero of these shifts is unsure by about that much, and those from the blank were mostly more negative than the measured ones. This layer's mean shift is negative from the blank and positive from the stack with no layer, so the calculation doesn't show which way it moves a threshold.", "threshold_shift_of_all_cells_V": {"mean": -0.142, "standard_error": 0.07, "cells": 127, "mean_from_the_stack_with_no_layer": 0.121}, "r2SCAN": {"vacuum_step_hafnia_less_silica_eV": -1.803, "slab_gap_eV": 2.504, "highest_filled_state_shares": {"Si": 0.0, "O": 0.95, "Hf": 0.04, "Sc": 0.0, "Mo": 0.0}, "lowest_empty_state_shares": {"Si": 0.0, "O": 0.37, "Hf": 0.04, "Sc": 0.02, "Mo": 0.57}, "threshold_shift_V": 0.259, "largest_force_left_eV_per_angstrom": 0.09, "dopants": {"Mo": {"effective_coordination_number": 4.11, "oxygen_bond_angstrom": 1.798, "share_of_its_oxygens_on_Si": 0.0, "share_of_its_oxygens_on_Hf": 0.58}, "Sc": {"effective_coordination_number": 4.37, "oxygen_bond_angstrom": 2.039, "share_of_its_oxygens_on_Si": 0.0, "share_of_its_oxygens_on_Hf": 0.38}}, "Si_O_Si_bridges": 48, "oxygens_on_one_Si": 0, "O_O_bonds": 0}, "structure_from_the_learned_potentials": {"cell_angstrom": [10.5, 10.5, 30.0], "elements": "Si O Si Si Si O O O O Si O O Si O O O O O Si O O Si O O Si Si O Si O Si O O O O Si O O Si O Si O O O Si Si O Si Si Si O Si O O O Si O O O O O O O O Si O O O O O Si O O Hf O Hf O O O O O O Hf O O O Hf Hf O Hf O O Hf Hf Hf O O Hf O Hf O O Hf Hf Hf O Hf O O O Hf O O Hf Hf Hf O O O O O O Hf O O Hf O O O O O O O O O O Hf O O Hf Hf O O O O O O O O O O O O O Sc Mo O O O O O Mo O O Mo O O O Sc Mo O O Mo Mo", "tags": "00001001110001000001110011011001110110111000011011000011100110111100100022121212221221212222211121112112212222112212212112211122222111111211111111111111111111111111111111111", "positions_angstrom": [[8.664, 9.329, 6.087], [10.185, 8.838, 6.026], [7.684, 6.596, 5.94], [7.259, 2.282, 8.366], [7.859, 8.846, 11.485], [2.057, 10.131, 6.008], [5.978, 1.662, 7.572], [2.682, 5.516, 11.106], [4.425, 7.373, 11.788], [2.802, 2.386, 8.924], [9.453, 3.037, 5.093], [3.985, 9.291, 7.483], [4.941, 5.082, 6.113], [10.135, 10.428, 9.274], [10.035, 4.465, 7.342], [1.264, 8.725, 8.072], [8.048, 9.364, 7.607], [1.68, 3.224, 8.139], [7.469, 8.053, 8.406], [3.642, 9.744, 12.481], [3.569, 7.309, 9.326], [2.053, 9.907, 12.057], [6.226, 5.941, 5.597], [8.746, 0.332, 5.476], [5.278, 4.354, 9.029], [3.942, 6.371, 10.615], [8.416, 2.32, 7.25], [9.162, 0.774, 10.279], [4.17, 3.19, 9.143], [5.539, 1.998, 6.026], [4.389, 0.881, 5.756], [0.349, 6.169, 12.15], [0.079, 8.009, 10.308], [7.869, 1.413, 9.568], [3.386, 0.126, 6.797], [2.224, 2.03, 10.372], [0.51, 4.906, 9.806], [2.026, 5.938, 5.96], [8.575, 10.288, 11.404], [4.835, 8.938, 11.66], [6.766, 3.72, 8.923], [6.88, 1.986, 5.104], [7.811, 8.13, 5.339], [4.512, 8.522, 8.784], [0.859, 4.606, 8.256], [10.099, 1.888, 10.973], [1.106, 2.114, 11.522], [1.22, 8.806, 6.45], [1.151, 5.051, 11.302], [5.166, 5.379, 10.264], [9.922, 4.499, 5.713], [8.8, 5.603, 5.318], [1.813, 5.718, 7.561], [5.887, 7.891, 8.266], [10.476, 7.721, 11.912], [1.115, 3.632, 12.102], [6.383, 9.043, 12.169], [4.932, 5.23, 7.717], [3.539, 5.602, 5.495], [1.944, 9.782, 10.432], [1.527, 0.886, 12.535], [0.9, 5.006, 5.197], [4.812, 9.442, 10.106], [0.73, 9.244, 9.485], [7.762, 8.182, 9.992], [10.1, 8.641, 17.469], [4.967, 3.49, 5.802], [1.839, 7.519, 5.707], [1.056, 8.736, 12.642], [8.409, 1.913, 5.679], [7.998, 6.759, 7.554], [3.024, 1.074, 8.041], [6.228, 5.207, 23.381], [7.339, 3.457, 23.091], [5.158, 10.398, 20.732], [10.061, 10.455, 22.893], [2.151, 3.895, 19.814], [7.67, 1.708, 24.905], [1.952, 5.663, 14.825], [4.861, 1.705, 24.857], [10.06, 3.45, 22.889], [3.563, 10.454, 24.48], [3.452, 5.247, 21.557], [2.091, 10.454, 23.088], [7.341, 10.459, 23.091], [5.37, 3.879, 17.449], [0.976, 1.704, 23.37], [6.59, 5.19, 21.201], [0.978, 8.704, 23.373], [2.419, 8.706, 24.902], [2.418, 1.707, 24.896], [8.816, 3.455, 24.478], [0.978, 5.203, 23.371], [0.255, 3.384, 20.524], [6.117, 1.796, 21.232], [4.551, 4.883, 14.188], [6.228, 8.709, 23.379], [5.952, 8.458, 21.172], [10.31, 7.082, 20.756], [5.274, 9.947, 16.298], [4.812, 10.457, 22.897], [6.856, 6.88, 19.93], [3.76, 7.111, 21.017], [8.815, 10.457, 24.48], [7.672, 5.206, 24.907], [3.688, 3.363, 21.04], [10.113, 1.706, 24.849], [4.862, 5.206, 24.855], [2.09, 6.954, 23.089], [6.225, 1.708, 23.38], [0.181, 0.573, 16.525], [5.652, 5.811, 16.518], [3.564, 6.954, 24.481], [3.561, 3.454, 24.48], [1.903, 10.431, 20.685], [10.058, 6.954, 22.889], [4.862, 8.704, 24.852], [1.85, 6.906, 19.969], [2.419, 5.204, 24.901], [6.99, 7.86, 18.087], [4.564, 10.5, 18.76], [8.818, 6.955, 24.481], [7.672, 8.711, 24.906], [3.457, 1.279, 20.891], [6.874, 3.423, 20.239], [8.889, 3.377, 19.784], [4.81, 6.955, 22.896], [10.114, 5.203, 24.846], [4.81, 3.455, 22.897], [2.091, 3.456, 23.084], [10.114, 8.7, 24.849], [8.543, 5.497, 16.133], [0.76, 8.834, 21.277], [8.895, 6.106, 19.558], [3.433, 9.169, 20.933], [8.911, 4.773, 18.013], [4.668, 1.891, 16.922], [7.34, 6.958, 23.096], [8.403, 9.276, 18.605], [2.171, 5.511, 18.571], [6.822, 10.396, 19.42], [0.402, 5.211, 21.317], [2.261, 9.783, 15.88], [8.591, 8.309, 20.335], [4.821, 6.688, 19.457], [3.44, 4.756, 17.079], [7.372, 1.766, 13.658], [0.378, 5.066, 18.146], [0.881, 1.66, 21.268], [9.448, 0.477, 19.089], [6.388, 3.649, 15.68], [5.732, 3.035, 11.954], [7.587, 0.023, 17.087], [3.912, 0.633, 15.518], [5.996, 0.623, 17.784], [2.095, 7.444, 17.373], [8.994, 2.909, 17.075], [6.619, 2.285, 18.351], [8.918, 7.947, 12.352], [7.262, 4.67, 13.579], [3.558, 5.753, 15.336], [4.014, 7.484, 15.372], [4.611, 1.804, 14.167], [9.97, 1.558, 17.745], [6.826, 7.203, 14.81], [1.757, 9.983, 18.692], [0.756, 2.366, 18.599], [5.767, 7.919, 16.369], [7.05, 5.446, 15.136], [4.872, 3.638, 19.519], [6.916, 4.817, 18.566], [1.367, 9.045, 17.225], [6.062, 2.824, 13.598]]}, "structure_after_r2SCAN": {"cell_angstrom": [10.5, 10.5, 30.0], "elements": "Si O Si Si Si O O O O Si O O Si O O O O O Si O O Si O O Si Si O Si O Si O O O O Si O O Si O Si O O O Si Si O Si Si Si O Si O O O Si O O O O O O O O Si O O O O O Si O O Hf O Hf O O O O O O Hf O O O Hf Hf O Hf O O Hf Hf Hf O O Hf O Hf O O Hf Hf Hf O Hf O O O Hf O O Hf Hf Hf O O O O O O Hf O O Hf O O O O O O O O O O Hf O O Hf Hf O O O O O O O O O O O O O Sc Mo O O O O O Mo O O Mo O O O Sc Mo O O Mo Mo", "tags": "00001001110001000001110011011001110110111000011011000011100110111100100022121212221221212222211121112112212222112212212112211122222111111211111111111111111111111111111111111", "positions_angstrom": [[8.664, 9.329, 6.087], [10.185, 8.838, 6.026], [7.684, 6.596, 5.94], [7.259, 2.282, 8.366], [7.868, 8.837, 11.468], [2.057, 10.131, 6.008], [5.978, 1.662, 7.572], [2.67, 5.526, 11.096], [4.408, 7.385, 11.767], [2.804, 2.387, 8.919], [9.453, 3.037, 5.093], [3.985, 9.291, 7.483], [4.941, 5.082, 6.113], [10.167, 10.445, 9.257], [10.035, 4.465, 7.342], [1.264, 8.725, 8.072], [8.048, 9.364, 7.607], [1.68, 3.224, 8.139], [7.469, 8.053, 8.406], [3.65, 9.742, 12.521], [3.561, 7.313, 9.317], [2.041, 9.884, 12.064], [6.226, 5.941, 5.597], [8.746, 0.332, 5.476], [5.284, 4.35, 9.024], [3.933, 6.368, 10.596], [8.416, 2.32, 7.25], [9.179, 0.774, 10.263], [4.163, 3.2, 9.125], [5.539, 1.998, 6.026], [4.389, 0.881, 5.756], [0.316, 6.149, 12.132], [0.075, 8.012, 10.297], [7.883, 1.414, 9.564], [3.386, 0.126, 6.797], [2.24, 2.013, 10.371], [0.505, 4.888, 9.809], [2.026, 5.938, 5.96], [8.617, 10.253, 11.364], [4.838, 8.941, 11.645], [6.777, 3.736, 8.882], [6.88, 1.986, 5.104], [7.811, 8.13, 5.339], [4.512, 8.522, 8.784], [0.859, 4.606, 8.256], [10.114, 1.874, 10.984], [1.123, 2.103, 11.518], [1.22, 8.806, 6.45], [1.147, 5.036, 11.301], [5.161, 5.383, 10.26], [9.922, 4.499, 5.713], [8.8, 5.603, 5.318], [1.813, 5.718, 7.561], [5.887, 7.891, 8.266], [10.464, 7.703, 11.891], [1.136, 3.617, 12.102], [6.384, 9.064, 12.142], [4.932, 5.23, 7.717], [3.539, 5.602, 5.495], [1.956, 9.759, 10.445], [1.546, 0.872, 12.542], [0.9, 5.006, 5.197], [4.789, 9.455, 10.103], [0.736, 9.245, 9.481], [7.756, 8.157, 9.992], [10.199, 8.416, 16.874], [4.967, 3.49, 5.802], [1.839, 7.519, 5.707], [1.052, 8.706, 12.636], [8.409, 1.913, 5.679], [7.998, 6.759, 7.554], [3.024, 1.074, 8.041], [6.367, 4.958, 22.74], [7.479, 3.208, 22.45], [5.298, 10.152, 20.085], [10.2, 10.205, 22.252], [2.315, 3.65, 19.151], [7.809, 1.458, 24.264], [2.181, 5.529, 14.214], [5.0, 1.455, 24.216], [10.199, 3.2, 22.248], [3.703, 10.205, 23.839], [3.572, 4.998, 20.94], [2.23, 10.204, 22.447], [7.48, 10.21, 22.45], [5.498, 3.668, 16.856], [1.115, 1.455, 22.729], [6.74, 4.939, 20.577], [1.117, 8.455, 22.732], [2.558, 8.456, 24.262], [2.558, 1.458, 24.255], [8.955, 3.205, 23.837], [1.117, 4.954, 22.73], [0.412, 3.144, 19.825], [6.258, 1.549, 20.607], [4.81, 4.84, 13.596], [6.368, 8.459, 22.738], [6.09, 8.209, 20.529], [10.46, 6.822, 20.118], [5.457, 9.786, 15.628], [4.951, 10.208, 22.256], [7.005, 6.624, 19.301], [3.904, 6.862, 20.376], [8.954, 10.207, 23.839], [7.811, 4.956, 24.266], [3.816, 3.123, 20.404], [10.252, 1.456, 24.208], [5.001, 4.956, 24.215], [2.229, 6.705, 22.448], [6.364, 1.458, 22.739], [0.263, 0.302, 15.887], [5.788, 5.632, 15.941], [3.703, 6.704, 23.84], [3.701, 3.205, 23.839], [2.039, 10.185, 20.063], [10.198, 6.704, 22.248], [5.001, 8.455, 24.212], [2.013, 6.641, 19.337], [2.558, 4.955, 24.261], [7.143, 7.66, 17.494], [4.724, 10.232, 18.1], [8.957, 6.705, 23.84], [7.811, 8.461, 24.266], [3.602, 1.024, 20.234], [7.031, 3.168, 19.624], [9.027, 3.134, 19.128], [4.95, 6.705, 22.255], [10.253, 4.953, 24.205], [4.95, 3.205, 22.257], [2.23, 3.207, 22.444], [10.253, 8.45, 24.208], [8.663, 5.31, 15.511], [0.905, 8.575, 20.64], [9.029, 5.862, 18.923], [3.57, 8.921, 20.294], [9.036, 4.538, 17.361], [4.812, 1.678, 16.305], [7.479, 6.709, 22.456], [8.54, 9.085, 18.058], [2.298, 5.274, 17.923], [6.971, 10.19, 18.818], [0.542, 4.949, 20.666], [2.412, 9.607, 15.322], [8.739, 8.049, 19.739], [4.963, 6.422, 18.823], [3.587, 4.55, 16.438], [7.407, 1.536, 13.148], [0.503, 4.787, 17.56], [1.038, 1.44, 20.618], [9.613, 0.264, 18.497], [6.52, 3.463, 15.092], [5.862, 2.845, 11.38], [7.757, -0.157, 16.499], [4.048, 0.431, 14.851], [6.133, 0.42, 17.144], [2.167, 7.199, 16.736], [9.134, 2.687, 16.424], [6.766, 2.071, 17.732], [8.915, 7.938, 12.346], [7.414, 4.454, 12.979], [3.772, 5.636, 14.768], [4.172, 7.373, 14.867], [4.656, 1.786, 13.607], [10.081, 1.318, 17.1], [6.947, 7.009, 14.217], [1.89, 9.692, 18.084], [0.908, 2.109, 17.917], [5.958, 7.748, 15.794], [7.167, 5.252, 14.522], [5.029, 3.41, 18.917], [7.058, 4.592, 17.954], [1.461, 8.817, 16.6], [6.172, 2.674, 13.035]]}, "run_times": ["melt and quench of 2 cells with the learned potential PET-MAD, 64 runs (173 atoms): 3,276 to 6,754 s each on 4 vCPUs (AMD EPYC).", "r²SCAN relaxation, 128 runs (173 atoms): 110 to 1,056 s each on 16 vCPUs (AMD EPYC, Intel Xeon).", "HSE06 single point, 4 runs (173 atoms): 512 to 878 s each on 16 vCPUs (AMD EPYC, Intel Xeon)."]}